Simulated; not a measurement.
{"formula": "RhGeTe3", "space_group": "R-3", "property": "electric field gradients and quadrupole couplings", "method": {"name": "r²SCAN+rVV10", "program": "dft", "known_error": "In our tests on 74 crystals, 83 quadrupole couplings of various elements lay typically 10% from the measured ones, and within 25% four times in five, though small ones can be far off."}, "notes": ["The gradients are for atoms at rest. Vzz is the tensor's principal value of largest size. A coupling is the size of eQVzz/h, for the isotope's tabulated quadrupole moment Q (Stone, IAEA, INDC(NDS)-0833, 2021).", "Spin–orbit coupling is left out, which can move the gradients at and beside Te. In our tests it moved some heavy elements' by next to nothing, and Bi's in Bi₂Se₃ by over half.", "The remaining notes are on the crystal's structure and ground state.", "With spin–orbit coupling a gap in r²SCAN+rVV10 is usually too narrow, so it needn't be nearer the real one than the gap without."], "caution": "The crystal's structure or ground state is in some doubt; see the notes after the results.", "values": {"sites": {"Rh": {"Vzz_1e21_V_per_m2": 0.53, "asymmetry": 0.0}, "Ge": {"Vzz_1e21_V_per_m2": -7.21, "asymmetry": 0.0, "Vzz_axis": "along c (towards a neighbouring Ge)", "isotope": "73Ge", "quadrupole_coupling_size_MHz": 34.2, "highest_NQR_line_MHz": 5.7}, "Te": {"Vzz_1e21_V_per_m2": 36.1, "asymmetry": 0.48}}}, "structure": {"cell": {"a": 6.815, "c": 19.986}, "sites": [["Rh", "6c", 0, 0, 0.1652], ["Ge", "6c", 0, 0, 0.4403], ["Te", "18f", 0.0042, 0.3801, 0.4192]], "relaxed_in": "r²SCAN+rVV10", "starting_structure": "a calculated one from the Alexandria database"}, "ground_state": {"method": "r²SCAN+rVV10", "program": "dft", "energy_above_hull_meV_per_atom": 26, "magnetic_order": "none"}, "notes_on_the_results": {"notes": ["By Löwdin's projections, Ge's p orbital along the axis of Vzz holds 0.94 electrons, and the two across it 0.84 each on average. These counts move charge from anions to cations, so they compare only between sites with like neighbours, and to about 0.03 electron. In our tests an imbalance of under 0.2 electron followed the gradient poorly.", "The remaining notes are on the crystal's structure and ground state.", "In r²SCAN+rVV10, a gap as narrow as this crystal's is often half the real one, or less."]}, "run_times": {"this_property": ["r²SCAN+rVV10 single point with electric field gradients (10 atoms, 196 k-points): 28 s on 4 vCPUs (AMD EPYC).", "r²SCAN+rVV10 single point (10 atoms, 196 k-points): 39 s on 4 vCPUs (AMD EPYC).", "Together these used 4.5 vCPU-minutes."]}}